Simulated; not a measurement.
{"subject": "SnO₂ with Ce on 3.12% of the Sn sites (8.6×10²⁰ cm⁻³)", "series": ["Dopants on 3.12% of the Sn sites of SnO₂ (8.6×10²⁰ cm⁻³)", "Ce on Sn in SnO₂"], "host": {"name": "SnO₂", "space_group": "P4_2/mnm", "conventional_vectors_ang": {"a": [4.759, 0.0, 0.0], "b": [0.0, 4.759, 0.0], "c": [0.0, 0.0, 3.201]}, "about": "Its lattice was relaxed beforehand in our DFT code, with r²SCAN.", "conduction_edge_at": "Γ", "valence_edge_at": "Γ"}, "cell": {"about": "One neutral dopant in a periodic cell with the undoped lattice, so the dopants form an ordered array, all of them substitutional, with no pairs, clusters or compensating defects. It doesn't show whether so much can be dissolved, or how much of it would be active in a real sample. In particular, one neutral dopant can't form a negative DX centre by taking another's electron.", "formula": "Sn31O64Ce", "nearest_dopants_apart_ang": 11.5, "vectors_ang": [[9.519, 0.0, 6.402], [0.0, 9.519, 6.402], [-9.519, 0.0, 6.402]]}, "structure": {"method": "r²SCAN in VASP 6.6.1 (our patched build), on a k-mesh of 3×3×3, through Γ, with our own optimiser. PBEsol first relaxed 6 starts with no symmetry in a cell of 72 atoms: the dopant on its site, with its neighbours moved out or in, with a bond broken in either of two ways, and shaken. r²SCAN then relaxed the lowest few there, each with the symmetry that it nearly had, and the best once more with no symmetry and a bond stretched. The lowest, and up to three others that might be lower at this concentration, were then relaxed in this cell. A form with less symmetry is taken only if it's lower by about 0.03 eV. In r²SCAN, a dopant whose valence differs from the replaced atom's began with a moment, and unless one is given lost it, or was lower without it. A hybrid's own relaxation, which wasn't run, might trap a carrier that this leaves free.", "site": "Sn site, beside 6 O", "point_group": "mmm", "keeps_the_site's_symmetry": true, "dopant's_move_ang": 0.0, "bonds_ang": ["O 2.177", "O 2.177", "O 2.219", "O 2.219", "O 2.219", "O 2.219"], "the_replaced_atom's_bonds_ang": ["O 2.058", "O 2.058", "O 2.067", "O 2.067", "O 2.067", "O 2.067"], "atoms_near_the_dopant_ang": ["Ce 0.000 0.000 0.000", "O 1.539 1.539 0.000", "O -1.539 -1.539 0.000", "O 0.962 -0.962 -1.753", "O 0.962 -0.962 1.753", "O -0.962 0.962 -1.753", "O -0.962 0.962 1.753", "Sn 0.000 0.000 3.264", "Sn 0.000 0.000 -3.264", "O 1.425 -3.259 0.000", "O 3.259 -1.425 0.000", "O -3.259 1.425 0.000", "O -1.425 3.259 0.000", "Sn 2.395 -2.395 -1.621", "Sn 2.395 -2.395 1.621", "Sn -2.395 2.395 -1.621", "Sn -2.395 2.395 1.621", "Sn 2.417 2.417 1.617", "Sn -2.417 -2.417 1.617", "Sn 2.417 2.417 -1.617", "Sn -2.417 -2.417 -1.617", "O 1.465 1.466 3.208", "O 1.466 1.466 -3.208", "O -1.465 -1.465 -3.208", "O -1.466 -1.465 3.208"]}, "lattice_strain": {"method": "r²SCAN in VASP 6.6.1 (our patched build): the doped cell's stress, less the undoped cell's and corrected for the plane waves' cutoff and the forces left on its atoms, over the host's stiffness. This is the strain that would free the cell, to first order, averaged over the dopant's orientations. It includes the free carriers' own effect. The bands below are at the undoped lattice, and the gap's further change is the undoped host's under this strain, in r²SCAN.", "known_error": "Against measured lattices, for 17 dopants in Si, Ge, diamond, GaAs, GaSb and two oxides, the median error in the strain over the dopants' density was 0.25 Å³, or 9%, with every sign right, which passed our check. In those oxides, Nb's in SrTiO₃ was 1% too large, and Sn's in In₂O₃ 37% too small. It has no layered host.", "mean_linear_strain_percent": 0.307, "by_axis_percent": {"across c": 0.263, "along c": 0.395}, "linear_strain_over_the_dopants'_density_ang3": 3.56, "gap's_further_change_eV": -0.11}, "bands": {"method": "Each method is a self-consistent run in VASP 6.6.1 (our patched build) on the structure above, with a Gaussian smearing of 0.08 eV and no spin–orbit coupling. Our own script unfolds its orbitals by projecting them on the host's Bloch states. A doped cell's band edge is where most of the weight of the host's edge state has gone, so the dopant's own states may lie in the gap beyond it. Where the dopant splits degenerate states, an edge or valley is the mean of those that fold onto one k-point of the cell. Changes are from the same cell with no dopant, and an edge's own shift is against the mean potential at the cores of the host's atoms beyond the dopant's neighbours. A share on an atom is that of the weight within all the atoms' spheres. Carriers count as free where over half of their orbital (or 35%, if that gives a whole number of them) lies on the host's few states nearest the edge, or nearly all on its nearest dozen, and the edge itself holds some. Two filled orbitals that share one such state evenly count as one. The plane waves reach 430 eV, with the PAW files Ce_GW, O_GW and Sn_d. The array folds host states near the conduction edge onto each other, and the dopant's self-consistent potential mixes them. The scattering potential is the root-mean-square matrix element between those that first become nearly level, about 1.28 eV from the edge and 0.66 Å⁻¹ apart, times the cell's volume. Where a second band is nearly level at the same wavevector, the mean includes the element with it too, which may be zero by symmetry. In the Born approximation the rate of scattering between them goes as its square. It isn't a mobility, and says nothing of scattering between other states. It's left out where the dopant mixes them strongly with further levels. Levels are from the doped cell's valence edge, and their ranges are over the k-points that were run. The dopant's own are the states with over a quarter of their weight on it, within the energies that were looked at.", "known_error": "For 11 isovalent dopants in tetrahedral hosts and In₂O₃, HSE06's change of gap, with the lattice free, always had the measured sign, and a median error of 0.02 eV, or 18% (15 to 34% in the meta-GGAs). It missed our check on the differences between one host's dopants. In our tests on F in ZnO and Al in Si, a cutoff of 620 eV with finer grids moved the meta-GGAs' change of gap, Fermi level and mass by at most 1%. For Al in 54 atoms of Si, a finer k-mesh moved HSE06's by 3%, 1% and under 1%. The array's shape matters. For 147 dopants in two shapes of cell, scaled to one concentration, r²SCAN's change of gap differed by a median of 0.012 eV (28% of it), and for one in ten by over 0.04 eV, or more than its own size.", "HSE06, a screened hybrid": {"k_mesh": "2×2×2, shifted off Γ", "spin": "It was run without spin.", "outcome": "It gives no free carriers.", "undoped_gap_eV": 2.827, "gap_change_eV": 0.188, "conduction_edge": {"shift_eV": 0.184, "weight_kept_percent": 93, "on_the_dopant_percent": 0.3}, "valence_edge": {"shift_eV": -0.004, "weight_kept_percent": 99, "on_the_dopant_percent": 0.0}, "gap_between_the_cell's_filled_and_empty_bands_at_the_k_points_run_eV": 3.015, "conduction_band_at_the_level_that_one_electron_for_each_dopant_would_reach": {"slope_over_the_undoped_band's": 0.89, "with_only_the_seven_nearest_put_down_to_the_array": 0.88, "with_the_array's_own_slowing": 0.84, "weight_kept_percent": 76, "on_the_dopant_percent": 11.0, "mostly_in_its_shell": "f", "on_the_replaced_atom_when_undoped_percent": 1.8}, "scattering_potential_for_electrons_eV_ang3": 140.0, "dopant's_own_levels": [{"shell": "f", "lies": "in the conduction band", "mean_eV": 4.38, "range_eV": [4.17, 4.63], "filled_percent": 0, "on_the_dopant_percent": 93}], "energies_looked_at_eV": [-1.2, 6.5]}, "r²SCAN, a meta-GGA": {"k_mesh": "3×3×3, through Γ", "spin": "It was run without spin.", "outcome": "It gives no free carriers.", "undoped_gap_eV": 1.787, "gap_change_eV": 0.194, "conduction_edge": {"shift_eV": 0.185, "weight_kept_percent": 92, "on_the_dopant_percent": 0.3}, "valence_edge": {"shift_eV": -0.008, "weight_kept_percent": 99, "on_the_dopant_percent": 0.0}, "gap_between_the_cell's_filled_and_empty_bands_at_the_k_points_run_eV": 1.98, "dopant's_own_levels": [{"shell": "f", "lies": "in the conduction band", "mean_eV": 2.78, "range_eV": [2.38, 3.26], "filled_percent": 0, "on_the_dopant_percent": 91}], "energies_looked_at_eV": [-1.2, 5.5]}, "TASK, a meta-GGA made for band gaps": {"k_mesh": "3×3×3, through Γ", "spin": "It was run without spin.", "outcome": "It gives no free carriers.", "undoped_gap_eV": 2.652, "gap_change_eV": 0.193, "conduction_edge": {"shift_eV": 0.183, "weight_kept_percent": 93, "on_the_dopant_percent": 0.2}, "valence_edge": {"shift_eV": -0.01, "weight_kept_percent": 99, "on_the_dopant_percent": 0.0}, "gap_between_the_cell's_filled_and_empty_bands_at_the_k_points_run_eV": 2.675, "conduction_band_at_the_level_that_one_electron_for_each_dopant_would_reach": {"slope_over_the_undoped_band's": 0.95, "with_only_the_seven_nearest_put_down_to_the_array": 0.94, "with_the_array's_own_slowing": 0.92, "weight_kept_percent": 83, "on_the_dopant_percent": 4.8, "mostly_in_its_shell": "f", "on_the_replaced_atom_when_undoped_percent": 1.7}, "scattering_potential_for_electrons_eV_ang3": 43.0, "impurity_bands_in_the_gap": [{"mean_eV": 2.68, "range_eV": [2.67, 2.68], "filled_percent": 0, "on_the_dopant_percent": 100, "on_its_neighbours_percent": 0, "can_hold_electrons": 2}], "dopant's_own_levels": [{"shell": "f", "lies": "in the conduction band", "mean_eV": 3.08, "range_eV": [2.67, 3.59], "filled_percent": 0, "on_the_dopant_percent": 92}], "energies_looked_at_eV": [-1.2, 6.3], "notes": ["The cell's own gap is narrower than that between these edges, since other states lie between them."]}, "LAK, a meta-GGA made for gaps and bonding": {"k_mesh": "3×3×3, through Γ", "spin": "It was run without spin.", "outcome": "It gives no free carriers.", "undoped_gap_eV": 2.192, "gap_change_eV": 0.188, "conduction_edge": {"shift_eV": 0.179, "weight_kept_percent": 92, "on_the_dopant_percent": 0.2}, "valence_edge": {"shift_eV": -0.008, "weight_kept_percent": 99, "on_the_dopant_percent": 0.0}, "gap_between_the_cell's_filled_and_empty_bands_at_the_k_points_run_eV": 2.379, "dopant's_own_levels": [{"shell": "f", "lies": "in the conduction band", "mean_eV": 2.46, "range_eV": [2.46, 2.46], "filled_percent": 0, "on_the_dopant_percent": 100}, {"shell": "f", "lies": "in the conduction band", "mean_eV": 3.03, "range_eV": [2.77, 3.53], "filled_percent": 0, "on_the_dopant_percent": 91}], "energies_looked_at_eV": [-1.2, 5.9]}, "agreement": "The methods agree on the number of free carriers. At the undoped lattice the gap widens in HSE06, r²SCAN, TASK and LAK."}, "run_times": ["PBEsol relaxation of a doped cell in VASP, 7 runs (72 atoms): 318 to 2,886 s each on 8 vCPUs (AMD EPYC, Intel Xeon).", "r²SCAN relaxation of a doped cell in VASP, 5 runs (72 to 96 atoms): 692 to 2,733 s each on 32 vCPUs (AMD EPYC, Intel Xeon).", "r²SCAN bands of the doped cell in VASP (96 atoms): 2,226 s on 32 vCPUs (AMD EPYC).", "r²SCAN bands of the undoped cell in VASP (96 atoms): 685 s on 32 vCPUs (AMD EPYC).", "TASK bands of the doped cell in VASP (96 atoms): 2,039 s on 32 vCPUs (Intel Xeon).", "TASK bands of the undoped cell in VASP (96 atoms): 937 s on 32 vCPUs (AMD EPYC).", "LAK bands of the doped cell in VASP (96 atoms): 2,745 s on 32 vCPUs (Intel Xeon).", "LAK bands of the undoped cell in VASP (96 atoms): 694 s on 32 vCPUs (AMD EPYC).", "HSE06 bands of the doped cell in VASP (96 atoms): 24,978 s on 32 vCPUs (AMD EPYC).", "HSE06 bands of the undoped cell in VASP (96 atoms): 11,004 s on 32 vCPUs (AMD EPYC).", "r²SCAN stress of the doped cell in VASP (96 atoms): 1,628 s on 32 vCPUs (AMD EPYC).", "r²SCAN stress of the undoped cell in VASP (96 atoms): 1,261 s on 32 vCPUs (AMD EPYC)."]}